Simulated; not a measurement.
{"formula": "Ti2Pd5Pt5", "space_group": "C2/m", "property": "optical response and colour of a metal", "method": {"name": "r²SCAN", "program": "dft", "known_error": "In our tests on 21 metals, its reflectance near 633 nm missed the measured one by 4 percentage points in the median, but by 19 to 28 in copper, TiN and AuAl₂, and in an earlier test by 38 in VN."}, "notes": ["The spectrum is that of independent particles, without local fields or spin–orbit coupling. The free electrons' damping isn't calculated, but taken as 0.1 eV. The transitions between bands are smeared by 0.1 eV, and their lifetimes, which would smooth peaks and dips, are left out.", "A reflectance is a flat surface's at normal incidence, and the colour is that of its mirror reflection in daylight. They and ε are means over polarisations. The film is free-standing and has that mean ε, and the sunlight is AM1.5G. The sphere is far smaller than the wavelength, and a value for a range is a mean over photon energy.", "The lowest plasmon is taken as the first energy at which ε₁ rises through zero with an ε₂ under 2, or under 5 if that zero is sharp. The strongest peak of energy loss can lie far higher. Over 8 eV ε₁ often grazes zero, so the plasmon can be many eV wide, and another zero could have counted. Its energy hasn't been tested against measurement."], "structure": {"cell": {"a": 11.714, "b": 3.87, "c": 8.813, "beta": 115.87}, "sites": [["Ti", "4i", 0.0854, 0, 0.7558], ["Pd", "2a", 0, 0, 0], ["Pd", "4i", 0.1654, 0, 0.5007], ["Pd", "4i", 0.2558, 0, 0.2534], ["Pt", "2d", 0, 0.5, 0.5], ["Pt", "4i", 0.333, 0, 0.9984], ["Pt", "4i", 0.4226, 0, 0.748]], "relaxed_in": "r²SCAN", "starting_structure": "a calculated one from the Alexandria database"}, "values": {"unscreened_plasma_energy_of_free_electrons_eV": 3.2, "least_unscreened_plasma_energy_over_polarisations_eV": 2.96, "polarisation_of_plasmon_and_onset": "in the direction in which the crystal conducts best", "lowest_plasmon_eV": 22.04, "interband_onset_eV": null, "reflectance_percent": {"450 nm": 68, "550 nm": 66, "633 nm": 65, "650 nm": 65}, "permittivity_at_633_nm": {"ε1": -3.2, "ε2": 38}, "interband_ε2": {"0.5 eV": 84, "0.75 eV": 66, "1 eV": 57, "1.25 eV": 47, "1.5 eV": 45, "2 eV": 38, "3 eV": 21, "5 eV": 5.6}, "plasmonic_quality_−ε1/ε2_at_633_nm": 0.08, "colour_CIELAB": {"L*": 85, "a*": 0, "b*": -1, "C*": 1}, "sunlight_absorbed_by_an_opaque_piece_percent": 33, "daylight_through_a_10_nm_film_percent": 11, "width_of_hyperbolic_range_eV": 0.0, "absorption_of_a_small_sphere_in_water_um2_per_um3": {"400 to 700 nm": 8.4, "700 to 1350 nm": 3.0}, "mean_interband_ε2_from_800_to_2500_nm": 57}, "ground_state": {"method": "r²SCAN", "program": "dft", "energy_above_hull_meV_per_atom": 6, "magnetic_order": "none"}, "notes_on_the_results": {"notes": ["The free electrons' plasma energy is 3.20 eV (3.4 along b, 3.3 at 11° from c and 3.0 at 15° from a). The plasmon is given for light polarised in the direction in which the crystal conducts best. That polarisation's ε₁ first rises through zero at 0.62 eV, but with an ε₂ of 69 that is too damped to count as a plasmon. The lowest zero that is sharp, or has little loss, is the plasmon at 22.04 eV.", "For light polarised in the direction in which the crystal conducts best, the ε₂ of the transitions between bands is already over 1 at 0.3 eV, the lowest energy that is looked at, so no onset is given. A clear window, in which it stays under 1 just above the plasmon, is looked for only where the plasmon lies under 5 eV.", "The absorption of a small sphere of it in water has no strong, clear peak between 0.5 and 5 eV, but rises to 93 μm² per μm³ by 5 eV. The sphere's plasmon needs ε₁ near −3.5 and a small ε₂.", "From 0.87 eV to 1.85 eV, ε₁ is negative for one polarisation and positive for another, and that is the widest of several such stretches. But to count as hyperbolic it has to be larger in size than ε₂ in both, and no such range is 0.05 eV wide. Within that stretch it comes nearest at 1.20 eV, where ε is −7.3 + 50i nearly perpendicular to the ab plane and 12 + 50i at 3° from a."]}, "run_times": {"this_property": ["r²SCAN single point with independent-particle optics (12 atoms, 400 k-points, 219 bands, k·p interpolation between the k-points): 87 s on 16 vCPUs (AMD EPYC)."]}}